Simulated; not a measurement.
{"formula": "(HNO3)(XeF2)", "space_group": "Pnma", "property": "spin–orbit splittings at the band edges", "method": {"name": "r²SCAN with spin–orbit coupling", "program": "dft", "known_error": "In our tests on 11 semiconductors with no atom heavier than tellurium, r²SCAN's split-off energies were typically 5% under the measured ones (in Carrier and Wei, arXiv:cond-mat/0403409), while its gaps are usually too narrow, and its spin splittings have had only one test against measurement (Sakano et al., arXiv:1205.3005)."}, "notes": ["The bands, and so the gap, were made self-consistent with spin–orbit coupling, with no atom moved.", "The crystal has an inversion, which with time reversal keeps every level twofold, so no band's spins are split.", "Coordinates of k are in the reciprocal axes of the conventional cell.", "The remaining notes are on the crystal's structure and ground state.", "In a crystal of molecules, the gap in r²SCAN+rVV10 was typically 35 to 45% narrower than by G₀W₀ in our tests."], "structure": {"cell": {"a": 17.206, "b": 5.517, "c": 4.696}, "sites": [["Xe", "4c", 0.0832, 0.25, 0.2192], ["N", "4c", 0.3252, 0.25, 0.1868], ["H", "4c", 0.2573, 0.25, 0.5026], ["O", "4c", 0.2673, 0.25, 0.0388], ["O", "4c", 0.3146, 0.25, 0.4751], ["O", "4c", 0.3922, 0.25, 0.1116], ["F", "4c", 0.0103, 0.25, 0.8914], ["F", "4c", 0.1612, 0.25, 0.5537]], "relaxed_in": "r²SCAN+rVV10", "starting_structure": "a measured one from the Crystallography Open Database"}, "values": {"r²SCAN_gap_without_the_coupling_eV": 3.29, "r²SCAN_gap_with_the_coupling_eV": 3.29, "valence_top_at": "near k = (0, 0.25, 0.5)", "conduction_bottom_at": "near k = (0.17, 0, 0.5)", "valence_spin_splitting_meV": 0, "valence_spin_splitting_coefficient_α_eV_Å": 0, "conduction_spin_splitting_meV": 0, "conduction_spin_splitting_coefficient_α_eV_Å": 0}, "ground_state": {"method": "r²SCAN+rVV10", "program": "dft", "energy_above_hull_meV_per_atom": 136, "magnetic_order": "none"}, "notes_on_the_results": {"notes": ["Without the coupling, neither edge is a threefold level that lies clear of the other bands, so no split-off energy is given."]}, "run_times": {"this_property": ["r²SCAN single point (32 atoms, 24 k-points): 14 s on 4 vCPUs (Intel Xeon).", "r²SCAN single point (32 atoms, 100 k-points): 13 s on 16 vCPUs (Intel Xeon).", "r²SCAN single point with band energies, 3 runs (32 atoms, 24 k-points): from 12 s (bands at 19 k-points) to 18 s (bands at 45 k-points) on 16 vCPUs (Intel Xeon), summing to 47 s.", "r²SCAN+SOC single point with band energies (32 atoms, 24 k-points, with a search for the band edges over many further k-points): 38 s on 16 vCPUs (Intel Xeon).", "Together these used 27 vCPU-minutes."]}}